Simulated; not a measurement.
{"formula": "Ca3Cu4Ga2", "space_group": "C2/m", "property": "relaxed structure and formation energy", "method": {"name": "r²SCAN", "program": "dft", "known_error": "On alloys and other crystals with few anions or none in our tests, it missed measured formation enthalpies by 0.05 eV per atom and volumes by 1.5% on average. Its competing phases and elements may have used any of our builds. Put on one zero, their energies agreed within 0.13 meV per atom in nine of ten, but about one magnetic run in fifty ended in another state."}, "notes": ["A learned potential took the relaxation's first steps, and DFT finished it. No distortion of lower symmetry was looked for, except any that an order of spins or orbitals brings, so the crystal may be unstable against one.", "The hull is built from a list of measured and predicted phases of these elements, in the same method. Most of those were relaxed by a learned potential and then loosely by DFT, which in a few left the potential's cell as it was.", "In our tests the cohesive energies of 22 transition metals missed by 0.4 eV per atom on average, and a compound carries its elements' errors in proportion.", "The states at the Fermi level are averaged over about 0.1 eV.", "A label such as Ca1 counts that element's sites, in the structure's order.", "The formation energy is relative to fcc Ca, fcc Cu and α-Ga.", "Our list of phases has no other structure of this formula, so none was compared."], "values": {"formation_energy_eV_per_atom": -0.309, "energy_above_hull_meV_per_atom": 0, "cohesive_energy_eV_per_atom": 3.36, "band_gap_eV": 0.0, "states_at_fermi_level_per_eV_per_atom": 0.42, "unenhanced_sommerfeld_coefficient_mJ_per_K2_per_mol_of_atoms": 1.0, "density_g_per_cm3": 4.8, "volume_Å3_per_atom": 19.76, "magnetic_order": "none", "dimensions_of_bonding": 3, "is_polar": false, "nearest_neighbours_Å": {"Cu–Ga": 2.46, "Ca–Cu": 2.87}, "neighbours": {"Ca1": "8 Cu (2 at 2.87, 2 at 3.28 and 4 at 3.29 Å, the nearest two 180° apart), 6 Ga (2 at 3.47 and 4 at 3.56 Å) and 4 Ca at 3.79 Å", "Ca2": "6 Cu at 2.99 to 3.07 Å, 4 Ga (1 at 3.16, 1 at 3.18 and 2 at 3.40 Å) and 5 Ca (1 at 3.51, 2 at 3.63 and 2 at 3.79 Å)", "Cu1": "2 Ga at 2.51 Å, 2 Cu at 2.58 and 2.60 Å and 6 Ca at 3.02 to 3.28 Å", "Cu2": "3 Ga at 2.46 Å, 3 Cu (2 at 2.53 and 1 at 2.60 Å) and 4 Ca (1 at 2.87, 1 at 2.99 and 2 at 3.29 Å)", "Ga": "5 Cu (3 at 2.46 and 2 at 2.51 Å) and 7 Ca at 3.16 to 3.56 Å [distorted icosahedron]"}, "lowest_mixture_of_other_formulas": [{"formula": "CaCu5", "space_group": "P6/mmm", "share_of_atoms": 0.5, "formation_energy_eV_per_atom": -0.115, "structure_is_from": "the Materials Project"}, {"formula": "Ca8Ga7", "space_group": "P2_13", "share_of_atoms": 0.417, "formation_energy_eV_per_atom": -0.519, "structure_is_by_analogy": true}, {"formula": "CaCuGa", "space_group": "Imm2", "share_of_atoms": 0.083, "formation_energy_eV_per_atom": -0.389, "structure_is_by_analogy": true}], "energy_above_that_mixture_meV_per_atom": -3}, "structure": {"cell": {"a": 10.419, "b": 4.243, "c": 8.217, "beta": 101.67}, "sites": [["Ca", "2a", 0, 0, 0], ["Ca", "4i", 0.3768, 0, 0.6173], ["Cu", "4i", 0.0855, 0, 0.6375], ["Cu", "4i", 0.2545, 0, 0.9172], ["Ga", "4i", 0.3211, 0, 0.2224]], "relaxed_in": "r²SCAN", "before_relaxation": {"source": "a calculated one from the Open Quantum Materials Database", "space_group": "C2/m", "cell": {"a": 10.366, "b": 4.243, "c": 8.29, "beta": 101.62}, "sites": [["Ca", "2a", 0, 0, 0], ["Ca", "4i", 0.3771, 0, 0.6185], ["Cu", "4i", 0.0856, 0, 0.6351], ["Cu", "4i", 0.2589, 0, 0.9182], ["Ga", "4i", 0.3182, 0, 0.2249]]}}, "notes_on_the_results": {"notes": ["The relaxed crystal is itself among the listed phases, one from OQMD.", "No lower state came from starting with parallel spins."]}, "run_times": {"relaxation_and_ground_state": ["The learned potential PET-MAD, first guess at the structure, which DFT may not use (9 atoms): 12 s on 4 vCPUs (AMD EPYC).", "r²SCAN single point, 2 runs (9 atoms): 11 s (200 k-points, light settings) and 16 s (60 k-points, spin-polarised) on 4 vCPUs (AMD EPYC).", "r²SCAN single point, 3 runs (9 atoms): from 9 s to 12 s (both of those: 200 k-points, spin-polarised, light settings) on 16 vCPUs (AMD EPYC), summing to 31 s.", "r²SCAN relaxation (9 atoms, 240 k-points, 6 steps): 15 s on 16 vCPUs (AMD EPYC).", "r²SCAN single point with band energies (9 atoms, 240 k-points, bands at 369 k-points): 26 s on 16 vCPUs (AMD EPYC).", "Together these used 22 vCPU-minutes."]}}